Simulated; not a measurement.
{"step": "CH3OH* → CH2OH* + H*", "covered_by": "Me-amd*, 4 in the cell, or 2.5 a nm²", "abbreviations": {"Me-amd": "N,N'-dimethylacetamidinate, C4H9N2"}, "face": "Rh(111)", "about": "Part of a network of reactions for the thermal atomic layer deposition of Rh on itself. The slab was cut from the crystal at rev-vdW-DF2's lattice (a = 3.811 Å), and is 6.6 Å thick, with its lowest 50% of atoms held. In rev-vdW-DF2's tests of this slab with Cl, CO and an adatom, a finer k-mesh than the energies' moved an energy of adsorption by up to 0.01 eV (0.6%), a wider cell (where the site was the same) by 0.04 eV (2.1%), and more held layers by 0.06 eV (3.0%), where the percentages are of those energies' mean size. The clean slab has no moment in rev-vdW-DF2, but r²SCAN+rVV10 has a magnetic state that is 3 meV an atom lower, which isn't used.", "method": "Plane-wave PAW DFT in our DFT code. rev-vdW-DF2 made the structures and vibrations, from starts that learned potentials proposed, and r²SCAN+rVV10, optB88-vdW and RPBE are single points on those structures. optB88-vdW is close kin to rev-vdW-DF2, so their agreement shows little. RPBE has no dispersion, so it binds large fragments too weakly, to the slab and to each other. A star marks what is adsorbed. Energies are electronic, with no zero-point energy unless they say so. PET-MAD ran with D3 dispersion. The slab is Rh100, with its lowest 50 atoms held, in a cell of 1.57 nm² by 25 Å, with a dipole correction. Its k-mesh is 2×2 shifted for structures and 3×3 for energies, which are extrapolated from a Gaussian smearing of 0.2 eV. Each energy had a search for lower electronic states. rev-vdW-DF2's also tested for a magnet, and the other methods have spin only where it found one. In a bond or a structure the slab's atoms are marked (s) and the layer's (l), and z is from the slab's highest atom under the layer alone. Atoms count as bonded within 1.22 times the sum of their covalent radii plus 0.1 Å, and hollows of different stacking aren't told apart. Wavenumbers are with the slab held still, so by the reduced mass the stretch of a bond to one of its atoms is too low, by up to about half where that atom is much the lighter. The layer is held still too, so the stretch of a heavy atom's bond to one of its light atoms can be several times too low. The layer's copies are spectators, and whatever the equation names is added to them. Every structure has that same count, which stay whole on the slab but are arranged anew, and its energy is taken against the layer alone, as its own search arranged it, which needn't be the lowest way. What is added can squeeze the spectators into the rest of a small cell, which can cost more than on a wide face at this coverage. Only a metal atom that is added, bare or in a complex, may bond to spectators, and not if one of its ligands is their like. Any other bond to one counts as another species, and so as another step. Whether such a layer would form, or last at a process's temperature, isn't tested here. Each reactant and product is at its lowest found, in a cell of its own with the whole layer.", "the_layer_alone_in_rev-vdW-DF2": {"copies_by_their_bonds": {"N to 1 Rh (×2)": 4}}, "search": "The learned potential PET-MAD began 18 scans and 40 guesses with the bonds half made, tried tops in 64 further arrangements of the spectators, and refined the lowest. DFT tried 3 of its lowest paths, and a lower one may exist. Moves between sites, of the spectators too, are taken to be faster than the step.", "known_errors": ["Against 15 barriers of small molecules on Ru, Rh, Ir and NiAl, derived from measurements (three are those of functionals that match molecular beams, one of them RPBE), the mean absolute error was 0.41 eV (46% of the mean size) in rev-vdW-DF2, 0.50 (55%) in r²SCAN+rVV10, 0.35 (39%) in optB88-vdW and 0.16 (18%) in RPBE. On average rev-vdW-DF2 put the 7 from the gas 0.56 eV (77%) too low, the 5 splittings on the surface 0.29 eV (31%) too low and the 3 recombinations 0.28 eV (22%) too high. In rev-vdW-DF2, 29 differences between them of over 0.2 eV (0.87 on average) were 58% off, and 86% had the right sign. So rev-vdW-DF2 missed our pass mark (0.2 eV and 25%, with differences under 50% off and 85% right in sign). RPBE met it. Trends between faces are barely tested. No measured case had a halogen, a precursor or a large ligand, or was on Mo or a silicide.", "That check is of clean faces. Among spectators only two values were checked, water's binding among O on Ru and CO's barrier to burning among O on Rh (with 0.44 of a layer, against the measured 0.5), and the mean absolute error was 0.18 eV (20% of the mean size) in rev-vdW-DF2, 0.33 (37%) in r²SCAN+rVV10, 0.18 (21%) in optB88-vdW and 0.27 (30%) in RPBE. These are too few for a pass.", "A lower arrangement may exist. A fragment that is no step's reactant has seldom had such a start.", "Of 161 random states and tops on covered faces, a search twice as long from another seed found one lower by over 0.1 eV for 29 (18%), by 1.12 eV at most, and only a higher one for 25. It found one for 1 of the 2 that had none.", "In 14 random cases with no spin in the narrower cells, VASP's r²SCAN+rVV10 gave the saddles' heights over their two ends within 0.008 eV of this program's on average (1.0% of their mean size), and 0.04 eV at worst."], "outcome": "The top is a saddle that was converged on DFT's forces, with a negative curvature along its mode. DFT relaxations from its two sides gave the structures before and after it. Those could stop at 0.05 eV/Å, so either may be a shelf and no true minimum.", "top_above_the_reactants_eV": {"covered": {"rev-vdW-DF2": 0.82, "r²SCAN+rVV10": 0.76, "optB88-vdW": 0.93, "RPBE": 1.17, "range": "0.41 eV, 45% of their mean size (0.17 eV without RPBE)"}, "clean": {"rev-vdW-DF2": 0.68, "r²SCAN+rVV10": 0.65, "optB88-vdW": 0.79, "RPBE": 0.89}}, "top_above_the_free_molecule_eV": {"covered": {"rev-vdW-DF2": 0.08, "r²SCAN+rVV10": -0.06, "optB88-vdW": 0.09, "RPBE": 1.13, "range": "1.19 eV, 350% of their mean size (0.15 eV without RPBE)", "signs": "differ"}, "clean": {"rev-vdW-DF2": 0.02, "r²SCAN+rVV10": -0.18, "optB88-vdW": 0.1, "RPBE": 0.86}}, "top_above_the_products_eV": {"covered": {"rev-vdW-DF2": 0.84, "r²SCAN+rVV10": 0.97, "optB88-vdW": 0.84, "RPBE": 0.67, "range": "0.30 eV, 36% of their mean size (0.13 eV without RPBE)"}, "clean": {"rev-vdW-DF2": 0.81, "r²SCAN+rVV10": 0.86, "optB88-vdW": 0.83, "RPBE": 0.78}}, "reaction_energy_eV": {"covered": {"rev-vdW-DF2": -0.02, "r²SCAN+rVV10": -0.21, "optB88-vdW": 0.1, "RPBE": 0.5, "range": "0.71 eV, 342% of their mean size (0.31 eV without RPBE)", "signs": "differ"}, "clean": {"rev-vdW-DF2": -0.13, "r²SCAN+rVV10": -0.22, "optB88-vdW": -0.04, "RPBE": 0.12}}, "rise_of_the_top_from_the_clean_face_eV": {"rev-vdW-DF2": 0.06, "r²SCAN+rVV10": 0.11, "optB88-vdW": -0.01, "RPBE": 0.27, "range": "0.28 eV, 249% of their mean size (0.12 eV without RPBE)", "signs": "too near zero to tell"}, "rates": {"about": "By transition-state theory, at kT/h over the highest in free energy of the top and the two sides, with no tunnelling, diffusion or count of equivalent paths. Where two fragments meet, a constant is per site, and is to be multiplied by both coverages. The adsorbate's atoms vibrate harmonically on a rigid slab, with imaginary modes and those under 50 cm⁻¹ raised to that, which understates the entropy of what is loosely bound. They leave out the layer's own vibrations and the entropy of its arrangements.", "°C": [200, 300, 400], "forward": {"rev-vdW-DF2_zero_point_change_to_the_top_eV": -0.16, "rev-vdW-DF2_prefactor_over_the_top_at_300_°C_per_s": "4.1e+11", "log10_rate_constant_per_s": {"rev-vdW-DF2": [4.6, 5.8, 6.7], "r²SCAN+rVV10": [5.2, 6.3, 7.1], "optB88-vdW": [3.3, 4.8, 5.8], "RPBE": [0.7, 2.7, 4.0], "range": [4.5, 3.6, 3.1], "range_without_RPBE": [1.9, 1.5, 1.3]}}, "backward": {"rev-vdW-DF2_zero_point_change_to_the_top_eV": -0.04, "rev-vdW-DF2_prefactor_over_the_top_at_300_°C_per_s": "4.0e+13", "log10_rate_constant_per_s": {"rev-vdW-DF2": [5.0, 6.5, 7.6], "r²SCAN+rVV10": [3.6, 5.4, 6.7], "optB88-vdW": [5.0, 6.5, 7.7], "RPBE": [6.7, 8.0, 8.9], "range": [3.1, 2.6, 2.2], "range_without_RPBE": [1.4, 1.1, 1.0]}}, "from_the_gas": {"about": "Of an ideal gas that is trapped at every collision, and then either leaves or takes this step, on 15 sites a nm². It assumes a free way to where the path begins, which may be a ready hole in the layer, so the real chance may be orders of magnitude lower.", "collisions_per_site_and_s_at_10_Pa": [14000.0, 13000.0, 12000.0], "log10_chance_per_collision_if_the_way_in_is_free": {"rev-vdW-DF2": [-3.5, -3.4, -3.4], "r²SCAN+rVV10": [-2.0, -2.2, -2.3], "optB88-vdW": [-3.6, -3.5, -3.4], "RPBE": [-14.7, -12.7, -11.3], "range": [12.7, 10.5, 9.0], "range_without_RPBE": [1.6, 1.3, 1.1]}}}, "in_rev-vdW-DF2": {"apart": {"CH3OH*": "no bond to the slab", "CH2OH*": "C to 1 Rh; O to 1 Rh", "H*": "H to 3 Rh"}, "along_the_path": {"before": {"eV_against_the_top_on_the_structures_mesh": -0.79, "parting_C1–H2_Å": 1.11, "bonded": "no bond to the slab"}, "top": {"eV_against_the_top_on_the_structures_mesh": 0.0, "parting_C1–H2_Å": 1.52, "bonded": "C to 1 Rh; H to 1 Rh"}, "after": {"eV_against_the_top_on_the_structures_mesh": -0.54, "parting_C1–H2_Å": 2.46, "bonded": "C to 1 Rh; H to 3 Rh"}}, "at_the_top": {"bonds_to_the_slab_Å": {"C1–Rh(s)": [2.28], "H2–Rh(s)": [1.66]}, "own_bonds_Å": {"C1–H3": 1.1, "C1–H4": 1.1, "C1–O5": 1.4, "O5–H6": 0.99}, "bader_charge_e": -0.08, "bader_charges_e": {"C1": 0.4, "H2": 0.01, "H3": 0.03, "H4": 0.05, "O5": -1.08, "H6": 0.52}, "work_function_eV": {"the_layer_alone": 3.09, "with_it": 3.17}, "wavenumbers_cm-1": "922i 74 118 144 216 373 437 574 703 999 1105 1135 1312 1399 1707 2914 3008 3197", "to_the_nearest_spectators_Å": ["O5–H(l) 2.48", "H3–N(l) 2.60", "H3–H(l) 3.28"], "structure_Å": "C1 0.00 0.00 2.28; H2 -0.39 -1.06 1.26; H3 0.21 -0.84 2.96; H4 0.85 0.70 2.27; O5 -1.21 0.58 2.69; H6 -1.46 1.25 2.01; Rh(s) 0.31 -0.18 0.03; H(l) -3.62 0.46 3.24; N(l) 1.99 -2.49 2.02; H(l) -2.07 -3.18 3.14"}}, "notes": ["CH3OH* is bound differently on the clean face (O to 1 Rh), so the two faces' values are of unlike states.", "Some of the clean face's values are from a cell of another width."], "doubts": ["The barrier to getting through the layer from the gas has no estimate here, and may be what limits this step."], "run_times": ["a search for a fragment's layers with the learned potential PET-MAD (220 atoms): 6,507 s on 16 vCPUs (AMD EPYC).", "anneals by molecular dynamics, and relaxations with a learned potential, and not DFT (160 atoms): 91 s on one shared H100.", "relaxations with a learned potential, and not DFT (160 atoms): 2 s on one shared H100.", "rev-vdW-DF2 relaxation of a slab in our DFT code, 4 runs (160 atoms): 304 to 665 s each on 16 vCPUs (AMD EPYC).", "rev-vdW-DF2 single point on a slab in our DFT code, with a search for lower electronic states, 3 runs (160 to 166 atoms): 145 to 1,406 s each on 16 vCPUs (AMD EPYC, Intel Xeon).", "a search for a fragment's poses with the learned potential PET-MAD (106 atoms): 303 s on 16 vCPUs (AMD EPYC).", "a search for a step's saddles with the learned potential PET-MAD, 2 runs (106 to 166 atoms): 1,828 to 2,868 s each on 16 vCPUs (Intel Xeon).", "a search for a fragment's poses among spectators with the learned potential PET-MAD (166 atoms): 754 s on 16 vCPUs (AMD EPYC).", "rev-vdW-DF2 search for a saddle and its ends in our DFT code, with the learned potential PET-MAD choosing the steps (166 atoms): 1,705 s on 16 vCPUs (AMD EPYC).", "r²SCAN+rVV10 single point on a slab in our DFT code, with a search for lower electronic states, 2 runs (160 to 166 atoms): 426 to 1,157 s each on 16 vCPUs (AMD EPYC, Intel Xeon).", "optB88-vdW single point on a slab in our DFT code, with a search for lower electronic states, 2 runs (160 to 166 atoms): 123 to 233 s each on 16 vCPUs (AMD EPYC, Intel Xeon).", "RPBE single point on a slab in our DFT code, with a search for lower electronic states, 2 runs (160 to 166 atoms): 175 to 193 s each on 16 vCPUs (AMD EPYC, Intel Xeon).", "rev-vdW-DF2 force constants of an adsorbate by finite differences in our DFT code (166 atoms): 1,741 s on 16 vCPUs (Intel Xeon)."]}